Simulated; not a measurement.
{"material": "amorphous SiO₂/largely crystalline HfO₂ with an oxide layer of 75% Sr and 25% Zr", "family": "dipole layers between amorphous silica and largely crystalline hafnia", "design": {"dopant": "Sr", "codopant": "Zr", "share": 25}, "added_cations_1e14_per_cm2": {"Sr": 5.44, "Zr": 1.81}, "method": "Learned potentials made this structure. NEP89 quenched the two films, and PET-MAD relaxed them, and then, with every mass set to 25 u, melted the middle of the stack at 5000 K, held it at 3200 K for 4.5 ps, cooled it to 1400 K in 9 ps and then to 100 K, and relaxed it. r²SCAN at 500 eV (PAW, Γ point, dipole correction) then relaxed it for up to 12 steps, towards 0.12 eV/Å. Atoms tagged 0 stayed where the potentials put them, and those tagged 2 moved as one body. The undoped stacks' and crystalline oxides' values were calculated beforehand in the DFT code, with the same PAW files. A threshold shift is the vacuum step of a blank, which is the same stack with a layer of HfO₂, less this stack's.", "check_against_measurements": "This method missed its check: for six elements, differences between mean shifts were 0.32 V off, where 0.25 was allowed and predicting no change gives 0.44. That supports a large change's direction, and not its size. The other quantities are unchecked. Measured with Sr alone, in other stacks: the most negative of five caps of unknown dose (Kirsch et al., Applied Physics Letters, 2008), whose shifts were 0.25 to 0.6 V in size (Sivasubramani et al., VLSI Symposium 2007). No measured shift was compared for Zr.", "limits": "There is no silicon channel, gate metal or fixed charge, and the layer was put at the interface by hand. The potentials have no explicit long-range electrostatics. PET-MAD's energies favour large dipoles more than r²SCAN's do, so it probably exaggerates differences between layers. The slab's free faces can set its gap. The melt's height is fixed by an assumed volume for each oxide, which the added thickness mostly repeats.", "note": "This is one small glass. Its step scatters from glass to glass by 0.6 to 1.2 V, depending on the layer, so only the mean of many is a prediction. A state's shares are as the DFT code divides it among the atoms, and another division would give other shares.", "zero_of_the_shifts": "The blank only adds HfO₂ to HfO₂, which should shift nothing, yet its vacuum step lies 0.26 ± 0.05 V from that of the stack with no layer, for an unknown cause. So the zero of these shifts is unsure by about that much, and those from the blank were mostly more negative than the measured ones.", "threshold_shift_of_all_cells_V": {"mean": -1.057, "standard_error": 0.075, "cells": 128, "mean_from_the_stack_with_no_layer": -0.793}, "r2SCAN": {"vacuum_step_hafnia_less_silica_eV": -1.478, "slab_gap_eV": 4.084, "highest_filled_state_shares": {"Si": 0.02, "O": 0.94, "Hf": 0.0, "Sr": 0.01, "Zr": 0.02}, "lowest_empty_state_shares": {"Si": 0.0, "O": 0.42, "Hf": 0.58, "Sr": 0.0, "Zr": 0.0}, "threshold_shift_V": 0.212, "largest_force_left_eV_per_angstrom": 0.343, "dopants": {"Sr": {"effective_coordination_number": 4.99, "oxygen_bond_angstrom": 2.499, "share_of_its_oxygens_on_Si": 0.54, "share_of_its_oxygens_on_Hf": 0.69}, "Zr": {"effective_coordination_number": 4.18, "oxygen_bond_angstrom": 2.035, "share_of_its_oxygens_on_Si": 0.67, "share_of_its_oxygens_on_Hf": 0.44}}, "Si_O_Si_bridges": 37, "oxygens_on_one_Si": 22, "O_O_bonds": 0}, "structure_from_the_learned_potentials": {"cell_angstrom": [10.5, 10.5, 29.0], "elements": "Si O Si O O O O O O Si O O Si O O O Si O O O Si O O O Si O O O O O Si O Si Si Si Si Si Si O O O O O Si Si O O O Si O O Si O Si Si O O Si O Si O O O O Si O O O O O Si O O O O Hf O O O O Hf O O Hf O Hf Hf O O O O O Hf O Hf O Hf O Hf Hf Hf O Hf O Hf O Hf O Hf O O Hf O O Hf O Hf O O O O O O Hf Hf Hf Hf O O O O Hf O O O O O O O O O Hf O O O Sr O O Sr O O Sr Sr Zr Sr O O O Zr Sr O O", "tags": "110101100111101110000000111110101111000111001001001010011001101110010001122221121222121211112112111212122211222112112211121112211222222211112212111111111111111111", "positions_angstrom": [[0.33, 0.903, 15.217], [1.853, 0.364, 15.201], [9.562, 9.841, 6.393], [9.51, 7.944, 9.354], [8.583, 8.67, 5.785], [0.163, 5.651, 10.333], [2.15, 10.065, 10.138], [3.155, 3.699, 7.949], [9.185, 4.072, 5.689], [3.886, 6.678, 10.871], [0.128, 2.452, 14.931], [9.677, 3.287, 11.028], [7.91, 8.042, 9.538], [2.905, 9.26, 7.681], [3.95, 10.254, 12.019], [5.807, 3.282, 9.859], [2.658, 8.792, 9.238], [1.441, 1.63, 7.384], [7.373, 2.01, 5.868], [2.531, 6.176, 7.398], [7.741, 3.559, 6.32], [5.068, 5.57, 7.678], [2.299, 7.861, 5.458], [6.284, 1.317, 8.14], [2.872, 0.61, 11.155], [1.325, 3.218, 9.7], [9.97, 0.453, 11.085], [3.45, 5.549, 9.811], [5.289, 6.285, 11.544], [8.574, 0.166, 7.41], [6.88, 6.557, 11.868], [7.752, 3.458, 7.975], [4.019, 3.449, 17.412], [6.953, 2.507, 9.014], [4.938, 2.487, 11.009], [9.051, 1.772, 11.108], [7.122, 0.737, 6.883], [2.515, 6.272, 5.781], [0.587, 4.054, 7.404], [2.781, 6.722, 14.911], [3.6, 1.769, 10.331], [3.984, 8.133, 10.028], [2.121, 0.061, 5.48], [1.067, 1.28, 5.815], [0.183, 7.275, 10.246], [4.037, 5.784, 5.304], [10.129, 0.573, 5.481], [1.533, 7.674, 9.438], [3.575, 5.255, 8.233], [0.416, 9.106, 6.905], [5.925, 1.221, 11.342], [7.108, 8.424, 6.484], [1.15, 4.193, 12.307], [5.492, 5.781, 6.118], [1.964, 9.177, 6.355], [7.229, 9.299, 10.288], [5.558, 3.181, 18.077], [1.657, 3.068, 8.12], [7.347, 8.009, 8.044], [0.578, 4.136, 10.823], [7.563, 6.714, 10.414], [6.373, 9.893, 6.325], [4.425, 3.353, 12.225], [2.804, 6.751, 12.093], [2.942, 7.548, 13.513], [0.985, 2.749, 5.106], [1.237, 5.369, 5.233], [8.059, 1.747, 9.877], [6.233, 7.219, 5.852], [6.572, 4.59, 5.792], [0.334, 4.105, 5.803], [6.876, 7.988, 12.69], [7.544, 2.272, 20.266], [2.405, 8.144, 22.073], [0.642, 3.21, 23.888], [4.154, 7.03, 22.36], [5.9, 5.624, 21.874], [0.49, 1.927, 20.297], [3.362, 4.833, 18.081], [7.658, 0.404, 23.825], [5.841, 7.885, 19.401], [4.15, 3.214, 23.887], [0.648, 0.401, 23.831], [4.148, 1.779, 22.362], [7.494, 2.947, 14.727], [0.654, 7.027, 22.367], [9.642, 3.607, 19.914], [7.646, 3.213, 23.884], [6.794, 9.253, 18.292], [9.357, 10.252, 19.106], [3.887, 6.741, 20.225], [0.833, 4.598, 19.808], [9.396, 4.363, 23.462], [4.692, 9.365, 15.745], [6.251, 3.705, 19.996], [2.392, 0.367, 21.877], [9.447, 8.316, 19.678], [5.599, 6.476, 15.258], [8.335, 9.666, 17.13], [2.396, 4.362, 23.462], [4.068, 6.262, 16.605], [5.898, 2.895, 22.067], [2.786, 4.829, 20.022], [4.146, 5.654, 23.828], [0.644, 1.777, 22.36], [4.16, 8.462, 23.888], [6.123, 8.271, 14.677], [7.922, 4.596, 19.298], [5.899, 4.364, 23.456], [7.654, 8.463, 23.886], [5.904, 8.147, 22.065], [2.574, 8.372, 19.452], [2.718, 7.45, 17.709], [9.397, 5.623, 21.881], [0.366, 0.936, 18.614], [9.562, 8.039, 17.747], [9.407, 9.615, 23.457], [9.407, 8.145, 22.073], [4.36, 9.255, 19.503], [9.891, 0.042, 14.087], [7.7, 7.453, 20.231], [0.659, 8.46, 23.894], [1.699, 9.922, 18.544], [7.751, 1.044, 14.347], [0.412, 9.859, 12.413], [7.649, 1.779, 22.356], [5.907, 9.612, 23.457], [7.486, 5.41, 12.776], [5.496, 6.672, 17.951], [5.901, 0.37, 21.874], [7.645, 5.656, 23.834], [7.654, 7.03, 22.361], [4.15, 0.404, 23.83], [2.395, 2.891, 22.076], [9.402, 0.37, 21.87], [2.39, 5.619, 21.878], [0.092, 8.049, 11.678], [7.512, 0.865, 16.39], [4.191, 3.507, 20.359], [4.32, 1.599, 14.561], [0.648, 5.652, 23.838], [2.405, 9.612, 23.462], [0.733, 7.594, 20.211], [9.396, 2.897, 22.068], [7.888, 8.768, 15.453], [5.68, 4.286, 13.952], [4.389, 8.304, 13.429], [1.819, 0.918, 12.361], [7.82, 3.214, 17.055], [9.824, 2.674, 18.169], [10.234, 0.262, 16.622], [4.862, 0.379, 17.679], [2.49, 3.085, 13.919], [5.944, 9.805, 11.717], [1.127, 8.475, 16.257], [6.315, 10.319, 13.671], [8.371, 1.785, 12.575], [4.182, 4.212, 15.95], [3.682, 10.386, 14.248], [9.348, 4.031, 13.375], [3.141, 2.148, 17.563], [1.874, 8.792, 13.622]]}, "structure_after_r2SCAN": {"cell_angstrom": [10.5, 10.5, 29.0], "elements": "Si O Si O O O O O O Si O O Si O O O Si O O O Si O O O Si O O O O O Si O Si Si Si Si Si Si O O O O O Si Si O O O Si O O Si O Si Si O O Si O Si O O O O Si O O O O O Si O O O O Hf O O O O Hf O O Hf O Hf Hf O O O O O Hf O Hf O Hf O Hf Hf Hf O Hf O Hf O Hf O Hf O O Hf O O Hf O Hf O O O O O O Hf Hf Hf Hf O O O O Hf O O O O O O O O O Hf O O O Sr O O Sr O O Sr Sr Zr Sr O O O Zr Sr O O", "tags": "110101100111101110000000111110101111000111001001001010011001101110010001122221121222121211112112111212122211222112112211121112211222222211112212111111111111111111", "positions_angstrom": [[0.415, 0.75, 15.186], [2.007, 0.647, 15.098], [9.562, 9.841, 6.393], [9.558, 7.93, 9.266], [8.583, 8.67, 5.785], [0.179, 5.659, 10.313], [2.388, 9.932, 10.226], [3.155, 3.699, 7.949], [9.185, 4.072, 5.689], [3.961, 6.649, 10.856], [-0.291, 2.187, 14.97], [9.633, 3.327, 11.008], [7.975, 8.151, 9.511], [2.905, 9.26, 7.681], [4.564, 10.155, 11.806], [5.785, 3.369, 9.759], [2.757, 8.7, 9.205], [1.441, 1.63, 7.384], [7.373, 2.01, 5.868], [2.531, 6.176, 7.398], [7.741, 3.559, 6.32], [5.068, 5.57, 7.678], [2.299, 7.861, 5.458], [6.284, 1.317, 8.14], [3.309, 0.422, 11.136], [1.321, 3.207, 9.704], [10.306, 0.613, 11.027], [3.48, 5.488, 9.828], [5.349, 6.311, 11.592], [8.574, 0.166, 7.41], [6.902, 6.754, 11.873], [7.752, 3.458, 7.975], [4.384, 3.358, 17.372], [6.944, 2.522, 9.009], [4.89, 2.745, 10.996], [9.179, 1.758, 11.032], [7.122, 0.737, 6.883], [2.515, 6.272, 5.781], [0.587, 4.054, 7.404], [2.887, 6.576, 14.898], [3.767, 1.714, 10.329], [4.069, 7.977, 9.863], [2.121, 0.061, 5.48], [1.067, 1.28, 5.815], [0.221, 7.281, 10.17], [4.037, 5.784, 5.304], [10.129, 0.573, 5.481], [1.568, 7.654, 9.372], [3.575, 5.255, 8.233], [0.416, 9.106, 6.905], [5.992, 1.797, 11.706], [7.108, 8.424, 6.484], [1.097, 4.174, 12.304], [5.492, 5.781, 6.118], [1.964, 9.177, 6.355], [7.509, 9.495, 10.27], [5.901, 3.117, 18.094], [1.657, 3.068, 8.12], [7.347, 8.009, 8.044], [0.57, 4.147, 10.799], [7.563, 6.872, 10.413], [6.373, 9.893, 6.325], [4.195, 3.709, 12.045], [2.888, 6.819, 12.085], [3.015, 7.523, 13.563], [0.985, 2.749, 5.106], [1.237, 5.369, 5.233], [8.032, 1.722, 9.909], [6.233, 7.219, 5.852], [6.572, 4.59, 5.792], [0.334, 4.105, 5.803], [6.882, 8.206, 12.635], [7.862, 2.13, 20.283], [2.708, 7.956, 22.076], [0.945, 3.023, 23.892], [4.457, 6.843, 22.363], [6.203, 5.436, 21.877], [0.77, 1.735, 20.293], [3.632, 4.68, 18.056], [7.962, 0.216, 23.828], [6.105, 7.722, 19.407], [4.453, 3.027, 23.89], [0.952, 0.214, 23.834], [4.451, 1.592, 22.365], [7.61, 3.068, 14.676], [0.957, 6.84, 22.37], [9.93, 3.421, 19.935], [7.949, 3.026, 23.887], [7.036, 9.104, 18.315], [9.582, 10.061, 19.137], [4.174, 6.576, 20.221], [1.12, 4.42, 19.806], [9.7, 4.175, 23.465], [4.912, 9.58, 15.74], [6.564, 3.567, 20.023], [2.696, 0.179, 21.88], [9.728, 8.121, 19.672], [5.708, 6.575, 15.197], [8.548, 9.507, 17.124], [2.699, 4.175, 23.465], [4.326, 6.166, 16.58], [6.201, 2.707, 22.07], [3.077, 4.68, 20.0], [4.45, 5.466, 23.831], [0.947, 1.589, 22.363], [4.464, 8.275, 23.891], [6.246, 8.39, 14.628], [8.231, 4.465, 19.341], [6.202, 4.176, 23.459], [7.957, 8.275, 23.889], [6.208, 7.959, 22.068], [2.846, 8.236, 19.459], [2.983, 7.333, 17.707], [9.7, 5.435, 21.884], [0.564, 0.741, 18.626], [9.801, 7.87, 17.739], [9.71, 9.428, 23.46], [9.711, 7.957, 22.076], [4.634, 9.096, 19.531], [10.13, -0.124, 13.998], [7.974, 7.291, 20.234], [0.962, 8.272, 23.897], [1.924, 9.768, 18.581], [8.11, 1.216, 14.48], [0.676, 9.835, 12.319], [7.953, 1.591, 22.359], [6.21, 9.425, 23.46], [7.566, 5.621, 12.78], [5.763, 6.53, 17.938], [6.205, 0.183, 21.877], [7.948, 5.468, 23.837], [7.957, 6.842, 22.364], [4.454, 0.216, 23.833], [2.698, 2.703, 22.08], [9.706, 0.182, 21.873], [2.694, 5.431, 21.881], [0.171, 8.091, 11.583], [7.844, 0.829, 16.459], [4.494, 3.382, 20.361], [4.478, 1.694, 14.233], [0.951, 5.464, 23.842], [2.709, 9.425, 23.465], [1.022, 7.41, 20.214], [9.699, 2.71, 22.071], [8.004, 8.575, 15.538], [5.751, 4.311, 13.773], [4.375, 8.383, 13.595], [2.314, 0.671, 12.42], [8.139, 3.31, 17.025], [10.07, 2.506, 18.174], [10.502, 0.009, 16.595], [5.234, 0.306, 17.804], [2.573, 3.072, 13.769], [6.604, 10.414, 11.812], [1.323, 8.283, 16.287], [6.694, 10.431, 13.839], [8.424, 1.496, 12.454], [4.59, 4.158, 15.944], [3.823, 10.476, 14.227], [9.328, 4.19, 13.311], [3.561, 2.022, 17.444], [1.873, 8.702, 13.716]]}, "run_times": ["melt and quench of 2 cells with the learned potential PET-MAD, 64 runs (162 atoms): 3,407 to 6,170 s each on 4 vCPUs (AMD EPYC).", "r²SCAN relaxation, 128 runs (162 atoms): 111 to 1,262 s each on 16 vCPUs (AMD EPYC, Intel Xeon).", "HSE06 single point, 4 runs (162 atoms): 439 to 702 s each on 16 vCPUs (AMD EPYC)."]}